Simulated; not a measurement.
{"series": "Responses to fields and strains: ZrO2 with 2 La on cation sites and 1 anion vacancy, in a cell of 32 formula units, stress-free", "what_changes": "the dopants' arrangement", "about": "These values are gathered from the members' own records, and the series may have further members that aren't given here. A pair of members is compared in the methods that have both. The methods disagree on it if two put it in opposite orders, each by more than any stated margin, and it's otherwise too close to tell if one is within that margin. Signs are counted likewise. A percentage is null where the mean size is within the margin. Agreement between methods doesn't show that they're right.", "quantities": [{"quantity": "the polar phase's mean static permittivity", "methods_and_checks": ["DFT, for one domain at 0 K, from structures that the learned potential PET-MAD proposed. Each functional has its own relaxations. Against measurements, the static permittivity of stress-free cells in r²SCAN+rVV10 had errors of −31 to +145% (8 values) in HfO2 and its alloys and −11 to +27% (6 values) in ZrO2 and its alloys."], "members": [{"member": "in quasi-random arrangement 1", "r²SCAN+rVV10": 26.2, "r²SCAN": 27.1, "PBEsol": 27.5, "LDA": 25.8, "HSE06": 26.2}, {"member": "in quasi-random arrangement 2", "note": "In every method the polar cell lies 26 to 30% of the way from the pure phase to the tetragonal phase, so its piezoelectric constants can be far from an undistorted one's.", "r²SCAN+rVV10": 32.1, "r²SCAN": 31.8, "PBEsol": 33.4, "HSE06": 29.9}, {"member": "in quasi-random arrangement 3", "r²SCAN+rVV10": 28.8, "r²SCAN": 29.3, "PBEsol": 30.3, "LDA": 29.1, "HSE06": 27.9}, {"member": "filling adjacent cation planes in turn, normal to the polar phase's b axis", "r²SCAN+rVV10": 27.0, "r²SCAN": 27.8, "PBEsol": 28.6, "LDA": 27.5, "HSE06": 26.8}, {"member": "filling adjacent cation planes in turn, normal to the polar phase's c axis", "r²SCAN+rVV10": 26.4, "r²SCAN": 27.4, "PBEsol": 27.9, "LDA": 26.1, "HSE06": 26.6}], "agreement": {"margin": 0.3, "all methods": {"on_each_member's_sign": {"agree": 5, "disagree": 0}, "on_each_pair's_order": {"agree": 8, "disagree": 0, "too_close_to_tell": 2}}, "r²SCAN against r²SCAN+rVV10": {"on_each_member's_sign": {"agree": 5, "disagree": 0}, "on_each_pair's_order": {"agree": 9, "disagree": 0, "too_close_to_tell": 1}, "mean_difference": 0.58, "mean_absolute_difference_as_percent_of_the_mean_size": 2.5, "mean_absolute_difference_in_changes_between_members_as_percent_of_their_mean_size": 21.1}, "PBEsol against r²SCAN+rVV10": {"on_each_member's_sign": {"agree": 5, "disagree": 0}, "on_each_pair's_order": {"agree": 9, "disagree": 0, "too_close_to_tell": 1}, "mean_difference": 1.44, "mean_absolute_difference_as_percent_of_the_mean_size": 5.1, "mean_absolute_difference_in_changes_between_members_as_percent_of_their_mean_size": 5.6}, "HSE06 against r²SCAN+rVV10": {"on_each_member's_sign": {"agree": 5, "disagree": 0}, "on_each_pair's_order": {"agree": 8, "disagree": 0, "too_close_to_tell": 2}, "mean_difference": -0.62, "mean_absolute_difference_as_percent_of_the_mean_size": 2.5, "mean_absolute_difference_in_changes_between_members_as_percent_of_their_mean_size": 40.1}, "LDA against r²SCAN+rVV10": {"on_each_member's_sign": {"agree": 4, "disagree": 0}, "on_each_pair's_order": {"agree": 5, "disagree": 0, "too_close_to_tell": 1}, "mean_difference": 0.025, "mean_absolute_difference_as_percent_of_the_mean_size": 1.4, "mean_absolute_difference_in_changes_between_members_as_percent_of_their_mean_size": 39.3}}}, {"quantity": "the polar phase's e33, in C/m²", "methods_and_checks": ["DFT, for one domain at 0 K, from structures that the learned potential PET-MAD proposed. Each functional has its own relaxations. Signs are for an axis along the polarisation, as counted from the fluorite structure. This quantity wasn't checked against measurements in HfO2 or ZrO2."], "members": [{"member": "in quasi-random arrangement 1", "r²SCAN+rVV10": -1.68, "r²SCAN": -1.49, "PBEsol": -1.58, "LDA": -1.83, "HSE06": -1.41}, {"member": "in quasi-random arrangement 2", "note": "In every method the polar cell lies 26 to 30% of the way from the pure phase to the tetragonal phase, so its piezoelectric constants can be far from an undistorted one's.", "r²SCAN+rVV10": -0.86, "r²SCAN": -0.71, "PBEsol": -0.61, "HSE06": -0.55}, {"member": "in quasi-random arrangement 3", "r²SCAN+rVV10": -1.35, "r²SCAN": -1.12, "PBEsol": -1.16, "LDA": -1.19, "HSE06": -0.97}, {"member": "filling adjacent cation planes in turn, normal to the polar phase's b axis", "r²SCAN+rVV10": -1.86, "r²SCAN": -1.54, "PBEsol": -1.67, "LDA": -2.08, "HSE06": -1.44}, {"member": "filling adjacent cation planes in turn, normal to the polar phase's c axis", "r²SCAN+rVV10": -1.8, "r²SCAN": -1.62, "PBEsol": -1.68, "LDA": -1.98, "HSE06": -1.48}], "agreement": {"margin": 0.015, "all methods": {"on_each_member's_sign": {"agree": 5, "disagree": 0}, "on_each_pair's_order": {"agree": 9, "disagree": 1}}, "r²SCAN against r²SCAN+rVV10": {"on_each_member's_sign": {"agree": 5, "disagree": 0}, "on_each_pair's_order": {"agree": 9, "disagree": 1}, "mean_difference": 0.214, "mean_absolute_difference_as_percent_of_the_mean_size": 14.2, "mean_absolute_difference_in_changes_between_members_as_percent_of_their_mean_size": 15.9}, "PBEsol against r²SCAN+rVV10": {"on_each_member's_sign": {"agree": 5, "disagree": 0}, "on_each_pair's_order": {"agree": 9, "disagree": 0, "too_close_to_tell": 1}, "mean_difference": 0.17, "mean_absolute_difference_as_percent_of_the_mean_size": 11.3, "mean_absolute_difference_in_changes_between_members_as_percent_of_their_mean_size": 15.1}, "HSE06 against r²SCAN+rVV10": {"on_each_member's_sign": {"agree": 5, "disagree": 0}, "on_each_pair's_order": {"agree": 9, "disagree": 1}, "mean_difference": 0.34, "mean_absolute_difference_as_percent_of_the_mean_size": 22.5, "mean_absolute_difference_in_changes_between_members_as_percent_of_their_mean_size": 15.1}, "LDA against r²SCAN+rVV10": {"on_each_member's_sign": {"agree": 4, "disagree": 0}, "on_each_pair's_order": {"agree": 6, "disagree": 0}, "mean_difference": -0.0975, "mean_absolute_difference_as_percent_of_the_mean_size": 10.6, "mean_absolute_difference_in_changes_between_members_as_percent_of_their_mean_size": 70.9}}}, {"quantity": "the polar phase's d33 with its plane clamped, in pm/V", "methods_and_checks": ["DFT, for one domain at 0 K, from structures that the learned potential PET-MAD proposed. Each functional has its own relaxations. Signs are for an axis along the polarisation, as counted from the fluorite structure. This quantity wasn't checked against measurements in HfO2 or ZrO2."], "members": [{"member": "in quasi-random arrangement 1", "r²SCAN+rVV10": -4.89, "r²SCAN": -4.28, "PBEsol": -4.71, "LDA": -5.29, "HSE06": -3.89}, {"member": "in quasi-random arrangement 2", "note": "In every method the polar cell lies 26 to 30% of the way from the pure phase to the tetragonal phase, so its piezoelectric constants can be far from an undistorted one's.", "r²SCAN+rVV10": -2.2, "r²SCAN": -1.83, "PBEsol": -1.58, "HSE06": -1.34}, {"member": "in quasi-random arrangement 3", "r²SCAN+rVV10": -3.57, "r²SCAN": -2.96, "PBEsol": -3.1, "LDA": -2.91, "HSE06": -2.48}, {"member": "filling adjacent cation planes in turn, normal to the polar phase's b axis", "r²SCAN+rVV10": -5.35, "r²SCAN": -4.3, "PBEsol": -4.88, "LDA": -5.95, "HSE06": -3.87}, {"member": "filling adjacent cation planes in turn, normal to the polar phase's c axis", "r²SCAN+rVV10": -5.56, "r²SCAN": -4.79, "PBEsol": -5.17, "LDA": -6.03, "HSE06": -4.13}], "agreement": {"margin": 0.05, "all methods": {"on_each_member's_sign": {"agree": 5, "disagree": 0}, "on_each_pair's_order": {"agree": 9, "disagree": 0, "too_close_to_tell": 1}}, "r²SCAN against r²SCAN+rVV10": {"on_each_member's_sign": {"agree": 5, "disagree": 0}, "on_each_pair's_order": {"agree": 9, "disagree": 0, "too_close_to_tell": 1}, "mean_difference": 0.682, "mean_absolute_difference_as_percent_of_the_mean_size": 15.8, "mean_absolute_difference_in_changes_between_members_as_percent_of_their_mean_size": 17.9}, "PBEsol against r²SCAN+rVV10": {"on_each_member's_sign": {"agree": 5, "disagree": 0}, "on_each_pair's_order": {"agree": 10, "disagree": 0}, "mean_difference": 0.426, "mean_absolute_difference_as_percent_of_the_mean_size": 9.9, "mean_absolute_difference_in_changes_between_members_as_percent_of_their_mean_size": 11.3}, "HSE06 against r²SCAN+rVV10": {"on_each_member's_sign": {"agree": 5, "disagree": 0}, "on_each_pair's_order": {"agree": 9, "disagree": 0, "too_close_to_tell": 1}, "mean_difference": 1.17, "mean_absolute_difference_as_percent_of_the_mean_size": 27.2, "mean_absolute_difference_in_changes_between_members_as_percent_of_their_mean_size": 19.6}, "LDA against r²SCAN+rVV10": {"on_each_member's_sign": {"agree": 4, "disagree": 0}, "on_each_pair's_order": {"agree": 6, "disagree": 0}, "mean_difference": -0.203, "mean_absolute_difference_as_percent_of_the_mean_size": 11.0, "mean_absolute_difference_in_changes_between_members_as_percent_of_their_mean_size": 59.9}}}, {"quantity": "the tetragonal phase's mean static permittivity", "methods_and_checks": ["DFT, for one domain at 0 K, from structures that the learned potential PET-MAD proposed. Each functional has its own relaxations. Against measurements, the static permittivity of stress-free cells in r²SCAN+rVV10 had errors of −31 to +145% (8 values) in HfO2 and its alloys and −11 to +27% (6 values) in ZrO2 and its alloys."], "members": [{"member": "in quasi-random arrangement 1", "note": "In HSE06 the tetragonal cell has distorted with the cell's own period, and only 72% of the Hf and Zr that could have eight bonds keep them. That can halve its permittivity. The other methods are in a less distorted form.", "r²SCAN+rVV10": 57.6, "r²SCAN": 64.6, "PBEsol": 53.4, "LDA": 40.9, "HSE06": 64.2}, {"member": "in quasi-random arrangement 2", "r²SCAN+rVV10": 53.2, "r²SCAN": 67.3, "PBEsol": 61.2, "LDA": 46.6, "HSE06": 65.7}, {"member": "in quasi-random arrangement 3", "note": "In HSE06 the tetragonal cell has distorted with the cell's own period, and only 72% of the Hf and Zr that could have eight bonds keep them. That can halve its permittivity. The other methods are in a less distorted form. The tetragonal phase's ions don't respond linearly to fields of ±1 MV/cm in r²SCAN+rVV10, so its linear values may hold only for much smaller ones.", "r²SCAN+rVV10": 57.6, "r²SCAN": 65.3, "PBEsol": 53.4, "LDA": 40.9, "HSE06": 64.3}, {"member": "filling adjacent cation planes in turn, normal to the polar phase's b axis", "note": "In every method the tetragonal cell has distorted with the cell's own period, and only 72 to 76% of the Hf and Zr that could have eight bonds keep them. That can halve its permittivity.", "r²SCAN+rVV10": 41.7, "r²SCAN": 47.3, "PBEsol": 44.5, "LDA": 35.5, "HSE06": 46.0}, {"member": "filling adjacent cation planes in turn, normal to the polar phase's c axis", "r²SCAN+rVV10": 41.4, "r²SCAN": 48.7, "PBEsol": 43.2, "LDA": 34.9, "HSE06": 45.3}], "agreement": {"margin": 0.5, "all methods": {"on_each_member's_sign": {"agree": 5, "disagree": 0}, "on_each_pair's_order": {"agree": 6, "disagree": 3, "too_close_to_tell": 1}}, "r²SCAN against r²SCAN+rVV10": {"on_each_member's_sign": {"agree": 5, "disagree": 0}, "on_each_pair's_order": {"agree": 6, "disagree": 2, "too_close_to_tell": 2}, "mean_difference": 8.34, "mean_absolute_difference_as_percent_of_the_mean_size": 16.6, "mean_absolute_difference_in_changes_between_members_as_percent_of_their_mean_size": 36.6}, "PBEsol against r²SCAN+rVV10": {"on_each_member's_sign": {"agree": 5, "disagree": 0}, "on_each_pair's_order": {"agree": 6, "disagree": 2, "too_close_to_tell": 2}, "mean_difference": 0.84, "mean_absolute_difference_as_percent_of_the_mean_size": 8.3, "mean_absolute_difference_in_changes_between_members_as_percent_of_their_mean_size": 65.0}, "LDA against r²SCAN+rVV10": {"on_each_member's_sign": {"agree": 5, "disagree": 0}, "on_each_pair's_order": {"agree": 6, "disagree": 2, "too_close_to_tell": 2}, "mean_difference": -10.5, "mean_absolute_difference_as_percent_of_the_mean_size": 21.0, "mean_absolute_difference_in_changes_between_members_as_percent_of_their_mean_size": 64.6}, "HSE06 against r²SCAN+rVV10": {"on_each_member's_sign": {"agree": 5, "disagree": 0}, "on_each_pair's_order": {"agree": 6, "disagree": 2, "too_close_to_tell": 2}, "mean_difference": 6.8, "mean_absolute_difference_as_percent_of_the_mean_size": 13.5, "mean_absolute_difference_in_changes_between_members_as_percent_of_their_mean_size": 40.6}}}, {"quantity": "the monoclinic phase's mean static permittivity", "methods_and_checks": ["DFT, for one domain at 0 K, from structures that the learned potential PET-MAD proposed. Each functional has its own relaxations. Against measurements, the static permittivity of stress-free cells in r²SCAN+rVV10 had errors of −31 to +145% (8 values) in HfO2 and its alloys and −11 to +27% (6 values) in ZrO2 and its alloys."], "members": [{"member": "in quasi-random arrangement 1", "r²SCAN+rVV10": 20.6, "r²SCAN": 21.1, "PBEsol": 21.5, "LDA": 20.2, "HSE06": 20.3}, {"member": "in quasi-random arrangement 2", "r²SCAN+rVV10": 20.4, "r²SCAN": 20.8, "PBEsol": 21.2, "LDA": 20.0, "HSE06": 20.0}, {"member": "in quasi-random arrangement 3", "r²SCAN+rVV10": 20.6, "r²SCAN": 21.1, "PBEsol": 21.5, "LDA": 20.2, "HSE06": 20.3}, {"member": "filling adjacent cation planes in turn, normal to the polar phase's b axis", "r²SCAN+rVV10": 20.8, "r²SCAN": 21.2, "PBEsol": 21.5, "LDA": 20.2, "HSE06": 20.3}, {"member": "filling adjacent cation planes in turn, normal to the polar phase's c axis", "r²SCAN+rVV10": 20.3, "r²SCAN": 20.8, "PBEsol": 21.2, "LDA": 19.9, "HSE06": 20.2}], "agreement": {"margin": 0.2, "all methods": {"on_each_member's_sign": {"agree": 5, "disagree": 0}, "on_each_pair's_order": {"agree": 0, "disagree": 0, "too_close_to_tell": 10}}, "r²SCAN against r²SCAN+rVV10": {"on_each_member's_sign": {"agree": 5, "disagree": 0}, "on_each_pair's_order": {"agree": 4, "disagree": 0, "too_close_to_tell": 6}, "mean_difference": 0.46, "mean_absolute_difference_as_percent_of_the_mean_size": 2.2, "mean_absolute_difference_in_changes_between_members_as_percent_of_their_mean_size": 25.0}, "PBEsol against r²SCAN+rVV10": {"on_each_member's_sign": {"agree": 5, "disagree": 0}, "on_each_pair's_order": {"agree": 4, "disagree": 0, "too_close_to_tell": 6}, "mean_difference": 0.84, "mean_absolute_difference_as_percent_of_the_mean_size": 4.1, "mean_absolute_difference_in_changes_between_members_as_percent_of_their_mean_size": 41.7}, "LDA against r²SCAN+rVV10": {"on_each_member's_sign": {"agree": 5, "disagree": 0}, "on_each_pair's_order": {"agree": 3, "disagree": 0, "too_close_to_tell": 7}, "mean_difference": -0.44, "mean_absolute_difference_as_percent_of_the_mean_size": 2.1, "mean_absolute_difference_in_changes_between_members_as_percent_of_their_mean_size": 33.3}, "HSE06 against r²SCAN+rVV10": {"on_each_member's_sign": {"agree": 5, "disagree": 0}, "on_each_pair's_order": {"agree": 1, "disagree": 0, "too_close_to_tell": 9}, "mean_difference": -0.32, "mean_absolute_difference_as_percent_of_the_mean_size": 1.6, "mean_absolute_difference_in_changes_between_members_as_percent_of_their_mean_size": 75.0}}}]}